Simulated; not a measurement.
{"formula": "Sc5CoPt2In2", "space_group": "P4/mbm", "property": "electric field gradients and quadrupole couplings", "method": {"name": "r²SCAN", "program": "dft", "known_error": "These runs use the DFT code's usual PAW data, as the ground state did."}, "notes": ["The gradients are for atoms at rest. Vzz is the tensor's principal value of largest size. A coupling is the size of eQVzz/h, for the isotope's tabulated quadrupole moment Q (Stone, IAEA, INDC(NDS)-0833, 2021). A site's number counts its element's sites in the structure's order.", "Spin–orbit coupling is left out, which can move the gradients at and beside Pt and In. In our tests it moved some heavy elements' by next to nothing, and Bi's in Bi₂Se₃ by over half.", "We haven't compared a gradient at Pt with measurement, so the known error doesn't cover it.", "The gradients are those of the magnetic state, whose order, uneven filling of the orbitals or slight distortion can give a site a gradient or an asymmetry that the structure's symmetry forbids. Where it makes a site's atoms differ, the largest is given. An NQR line leaves out the hyperfine field of that order, which would split it.", "The remaining notes are on the crystal's structure and ground state.", "r²SCAN puts the magnetic metals Cr, Fe and Co too low in energy beside many of their compounds, so one that has been made can seem unstable, most of all where that element is among its competing phases.", "r²SCAN can give a metal moments that are too large, or that the real one lacks, and can choose the wrong order."], "caution": "Some of these results are doubtful; see the notes after them.", "structure": {"cell": {"a": 11.135, "c": 3.253}, "sites": [["Sc", "2c", 0, 0.5, 0.5], ["Sc", "8j", 0.0638, 0.1877, 0.5], ["Co", "2a", 0, 0, 0], ["Pt", "4g", 0.3656, 0.8656, 0], ["In", "4g", 0.1746, 0.6746, 0]], "relaxed_in": "r²SCAN", "starting_structure": "a calculated one from the Alexandria database"}, "values": {"sites": {"Sc1": {"Vzz_1e21_V_per_m2": 5.46, "asymmetry": 0.46, "isotope": "45Sc", "quadrupole_coupling_size_MHz": 29.0, "highest_NQR_line_MHz": 6.09}, "Sc2": {"Vzz_1e21_V_per_m2": 4.81, "asymmetry": 0.72, "isotope": "45Sc", "quadrupole_coupling_size_MHz": 25.6, "highest_NQR_line_MHz": 5.18}, "Co": {"Vzz_1e21_V_per_m2": 0.29, "asymmetry": 0.0, "isotope": "59Co", "quadrupole_coupling_size_MHz": 2.92, "highest_NQR_line_MHz": 0.626}, "Pt": {"Vzz_1e21_V_per_m2": -17.3, "asymmetry": 0.68, "Vzz_axis": "at right angles to c"}, "In": {"Vzz_1e21_V_per_m2": -4.52, "asymmetry": 0.42, "isotope": "115In", "quadrupole_coupling_size_MHz": 84.4, "highest_NQR_line_MHz": 13.9}}}, "ground_state": {"method": "r²SCAN", "program": "dft", "energy_above_hull_meV_per_atom": 127, "magnetic_order": "antiferromagnetic", "kind_of_order_is_decided_in_this_method": false}, "notes_on_the_results": {"notes": ["By Löwdin's projections in the DFT code, Pt's d orbitals hold 9.02 electrons, and dxy + dx²−y² − (dxz + dyz)/2 − dz² is +0.01, with z along the axis of Vzz. These counts move charge from anions to cations, so they compare only between sites with like neighbours, and to about 0.03 electron. A positive imbalance makes Vzz more positive, but uneven p orbitals, which aren't counted, often outweigh it.", "The gradient at Pt is what is left of large parts that cancel.", "At Sc1, Sc2, Co and In, a coarser mesh of k-points may change the gradient by up to a quarter, or by 0.04 × 10²¹ V/m² where it is small.", "The remaining notes are on the crystal's structure and ground state.", "The magnetic order is undecided, since the lowest states are too close to rank with confidence."]}, "run_times": {"this_property": ["r²SCAN single point with electric field gradients (20 atoms, 500 k-points, spin-polarised): 2.1 min on 16 vCPUs (Intel Xeon).", "r²SCAN single point with electric field gradients on a coarser k-mesh as a check (20 atoms, 256 k-points, spin-polarised): 9.5 min on 4 vCPUs (Intel Xeon).", "r²SCAN single point (20 atoms, 256 k-points, spin-polarised): 2.8 min on 16 vCPUs (Intel Xeon).", "Together these used 1.9 vCPU-hours."]}}